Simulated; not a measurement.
{"material": "amorphous SiO₂/largely crystalline HfO₂ with an oxide layer of 75% Ta and 25% V", "family": "dipole layers between amorphous silica and largely crystalline hafnia", "design": {"dopant": "Ta", "codopant": "V", "share": 25}, "added_cations_1e14_per_cm2": {"Ta": 5.44, "V": 1.81}, "method": "Learned potentials made this structure. NEP89 quenched the two films, and PET-MAD relaxed them, and then, with every mass set to 25 u, melted the middle of the stack at 5000 K, held it at 3200 K for 4.5 ps, cooled it to 1400 K in 9 ps and then to 100 K, and relaxed it. r²SCAN at 500 eV (PAW, Γ point, dipole correction) then relaxed it for up to 12 steps, towards 0.12 eV/Å. Atoms tagged 0 stayed where the potentials put them, and those tagged 2 moved as one body. The undoped stacks' and crystalline oxides' values were calculated beforehand in the DFT code, with the same PAW files. A threshold shift is the vacuum step of a blank, which is the same stack with a layer of HfO₂, less this stack's.", "check_against_measurements": "This method missed its check: for six elements, differences between mean shifts were 0.32 V off, where 0.25 was allowed and predicting no change gives 0.44. That supports a large change's direction, and not its size. The other quantities are unchecked. No measured shift was compared for V.", "limits": "There is no silicon channel, gate metal or fixed charge, and the layer was put at the interface by hand. The potentials have no explicit long-range electrostatics. PET-MAD's energies favour large dipoles more than r²SCAN's do, so it probably exaggerates differences between layers. The slab's free faces can set its gap. The melt's height is fixed by an assumed volume for each oxide, which the added thickness mostly repeats.", "note": "This is one small glass. Its step scatters from glass to glass by 0.6 to 1.2 V, depending on the layer, so only the mean of many is a prediction. A state's shares are as the DFT code divides it among the atoms, and another division would give other shares.", "zero_of_the_shifts": "The blank only adds HfO₂ to HfO₂, which should shift nothing, yet its vacuum step lies 0.26 ± 0.05 V from that of the stack with no layer, for an unknown cause. So the zero of these shifts is unsure by about that much, and those from the blank were mostly more negative than the measured ones. This layer's mean shift is negative from the blank and positive from the stack with no layer, so the calculation doesn't show which way it moves a threshold.", "threshold_shift_of_all_cells_V": {"mean": -0.199, "standard_error": 0.051, "cells": 126, "mean_from_the_stack_with_no_layer": 0.058}, "r2SCAN": {"vacuum_step_hafnia_less_silica_eV": -0.722, "slab_gap_eV": 2.503, "highest_filled_state_shares": {"Si": 0.0, "O": 0.95, "Hf": 0.05, "Ta": 0.0, "V": 0.0}, "lowest_empty_state_shares": {"Si": 0.0, "O": 0.25, "Hf": 0.02, "Ta": 0.07, "V": 0.67}, "threshold_shift_V": -0.438, "largest_force_left_eV_per_angstrom": 0.68, "dopants": {"Ta": {"effective_coordination_number": 5.07, "oxygen_bond_angstrom": 1.948, "share_of_its_oxygens_on_Si": 0.08, "share_of_its_oxygens_on_Hf": 0.62}, "V": {"effective_coordination_number": 4.19, "oxygen_bond_angstrom": 1.746, "share_of_its_oxygens_on_Si": 0.0, "share_of_its_oxygens_on_Hf": 0.44}}, "Si_O_Si_bridges": 47, "oxygens_on_one_Si": 2, "O_O_bonds": 0}, "structure_from_the_learned_potentials": {"cell_angstrom": [10.5, 10.5, 30.0], "elements": "Si Si O O Si O Si O Si Si O O O O O O Si O O Si O O Si O O O O O Si O O O O Si O O Si Si O O Si O Si Si O O Si Si O O O O O O Si O O O O O O O Si O O Si O Si Si O O Si O O O O O O Hf O Hf O O O Hf O O O O O O O Hf O O Hf O O O Hf O Hf Hf Hf Hf O Hf O Hf Hf O Hf O O O O O Hf O O Hf Hf O O Hf Hf O O O O O O O O O Hf Hf O O O Hf O Hf Hf O O Ta Ta O O O O Ta Ta O O O O O Ta V O O O O O O O O Ta V O", "tags": "0101000011100001110111100100111111100110000111000101011000111001111011102221111221112111112212221111212212212112212121122121211112111222112111121111111111111111111111111111", "positions_angstrom": [[4.026, 0.804, 6.098], [8.114, 3.835, 11.769], [7.85, 9.579, 5.252], [7.666, 6.669, 9.896], [6.425, 9.243, 6.009], [7.815, 1.216, 8.465], [9.622, 6.257, 5.927], [5.628, 2.714, 8.745], [4.765, 7.905, 10.902], [2.795, 2.445, 10.649], [1.324, 5.476, 11.591], [0.784, 2.546, 5.407], [5.471, 4.987, 5.458], [0.204, 5.222, 5.226], [9.85, 6.064, 7.546], [5.325, 7.754, 9.361], [6.962, 2.164, 9.468], [1.911, 10.03, 9.638], [6.724, 6.075, 7.519], [6.319, 6.491, 9.016], [10.408, 4.398, 9.677], [3.708, 3.73, 10.287], [0.486, 4.153, 11.191], [9.876, 7.841, 5.58], [8.093, 5.905, 5.417], [4.474, 9.409, 11.428], [2.8, 4.302, 5.346], [1.184, 4.244, 7.419], [7.472, 6.823, 11.506], [6.464, 1.212, 10.663], [1.638, 6.221, 9.069], [2.316, 1.996, 9.176], [7.392, 2.671, 12.733], [4.701, 4.016, 9.044], [5.573, 5.211, 9.647], [3.598, 0.368, 7.631], [8.024, 10.09, 8.375], [1.884, 6.652, 10.628], [5.958, 7.311, 11.849], [4.524, 2.376, 5.942], [1.084, 0.961, 5.71], [5.212, 10.276, 5.625], [9.383, 9.387, 5.821], [8.732, 9.479, 11.322], [9.687, 3.798, 12.053], [3.577, 1.365, 11.539], [1.238, 4.073, 5.808], [2.177, 0.593, 8.42], [4.113, 4.438, 7.599], [3.663, 10.413, 13.899], [6.049, 7.687, 5.611], [3.412, 7.019, 10.994], [2.629, 0.649, 5.229], [8.034, 9.478, 9.858], [6.949, 1.162, 12.191], [6.734, 9.429, 7.612], [9.28, 9.691, 7.427], [1.032, 0.646, 7.298], [7.783, 3.358, 10.234], [1.464, 2.896, 11.426], [0.957, 7.93, 10.854], [10.432, 10.447, 5.128], [4.257, 4.004, 6.041], [8.089, 0.05, 12.356], [7.635, 5.335, 12.15], [1.178, 9.51, 11.017], [10.183, 10.1, 11.06], [0.467, 5.274, 8.439], [4.26, 0.188, 12.426], [8.532, 7.982, 11.95], [1.831, 9.812, 12.458], [6.55, 6.152, 5.924], [5.34, 9.815, 24.06], [7.806, 8.396, 22.717], [2.79, 9.938, 24.173], [3.475, 3.063, 16.659], [6.695, 7.289, 16.307], [10.5, 1.26, 22.126], [4.368, 1.42, 20.319], [10.313, 9.966, 24.216], [9.642, 1.392, 23.863], [3.781, 6.56, 20.073], [0.114, 8.347, 22.228], [1.375, 6.23, 16.875], [9.408, 4.729, 23.73], [1.499, 7.692, 14.032], [2.757, 10.476, 16.42], [0.099, 4.602, 22.073], [5.925, 10.187, 20.518], [8.767, 2.864, 20.418], [2.901, 6.596, 24.101], [7.83, 4.544, 22.546], [7.107, 3.101, 18.97], [0.405, 3.055, 24.01], [8.274, 6.421, 24.191], [6.561, 10.0, 22.49], [3.486, 5.069, 14.92], [0.794, 2.197, 19.666], [5.72, 3.026, 20.461], [2.085, 6.672, 18.723], [5.369, 1.339, 22.254], [4.511, 8.431, 20.138], [4.045, 8.278, 23.611], [1.734, 3.051, 22.484], [6.831, 10.165, 18.648], [2.557, 8.305, 22.197], [1.446, 10.001, 22.567], [3.261, 8.405, 18.33], [4.096, 1.092, 23.864], [9.663, 1.049, 19.991], [2.671, 4.618, 18.857], [9.467, 8.071, 23.768], [0.214, 6.481, 24.072], [5.338, 8.146, 21.978], [2.635, 4.843, 22.256], [0.056, 0.348, 17.852], [5.622, 1.782, 24.872], [4.371, 4.556, 20.147], [8.6, 9.721, 20.189], [8.492, 3.001, 24.572], [6.771, 6.37, 22.673], [9.28, 4.91, 20.333], [7.88, 0.911, 23.142], [3.22, 3.001, 20.76], [4.164, 4.979, 23.765], [4.92, 7.995, 16.902], [9.063, 3.56, 14.656], [0.766, 10.032, 20.423], [5.206, 5.175, 22.015], [3.321, 3.056, 23.934], [2.915, 1.48, 18.499], [8.821, 6.665, 21.279], [1.004, 6.631, 20.472], [5.393, 6.808, 24.047], [2.575, 1.187, 22.342], [1.528, 6.505, 22.502], [7.274, 2.642, 15.377], [3.363, 10.094, 20.203], [5.853, 4.334, 24.552], [8.943, 7.099, 18.673], [1.893, 10.036, 18.646], [5.355, 9.971, 17.049], [9.907, 8.15, 20.166], [6.682, 2.849, 23.632], [0.135, 4.555, 18.86], [8.073, 1.226, 18.708], [1.435, 3.287, 18.311], [8.487, 7.328, 16.884], [9.148, 5.646, 16.285], [5.858, 4.321, 15.611], [5.675, 0.736, 13.012], [0.759, 5.174, 14.564], [2.115, 9.448, 14.42], [4.208, 1.133, 16.868], [0.563, 10.355, 15.015], [3.402, 8.125, 15.433], [0.775, 8.304, 18.558], [8.407, 0.921, 15.529], [3.957, 6.19, 17.077], [9.606, 10.246, 16.286], [10.156, 4.413, 15.571], [7.521, 4.938, 19.505], [7.739, 3.248, 17.078], [5.232, 4.262, 18.233], [0.562, 3.25, 16.603], [5.509, 1.698, 15.651], [5.919, 8.18, 18.793], [9.639, 8.351, 15.768], [8.188, 9.338, 17.392], [2.299, 6.406, 15.278], [4.516, 4.496, 16.55], [5.46, 1.392, 18.522]]}, "structure_after_r2SCAN": {"cell_angstrom": [10.5, 10.5, 30.0], "elements": "Si Si O O Si O Si O Si Si O O O O O O Si O O Si O O Si O O O O O Si O O O O Si O O Si Si O O Si O Si Si O O Si Si O O O O O O Si O O O O O O O Si O O Si O Si Si O O Si O O O O O O Hf O Hf O O O Hf O O O O O O O Hf O O Hf O O O Hf O Hf Hf Hf Hf O Hf O Hf Hf O Hf O O O O O Hf O O Hf Hf O O Hf Hf O O O O O O O O O Hf Hf O O O Hf O Hf Hf O O Ta Ta O O O O Ta Ta O O O O O Ta V O O O O O O O O Ta V O", "tags": "0101000011100001110111100100111111100110000111000101011000111001111011102221111221112111112212221111212212212112212121122121211112111222112111121111111111111111111111111111", "positions_angstrom": [[4.026, 0.804, 6.098], [8.071, 3.801, 11.746], [7.85, 9.579, 5.252], [7.661, 6.657, 9.903], [6.425, 9.243, 6.009], [7.815, 1.216, 8.465], [9.622, 6.257, 5.927], [5.628, 2.714, 8.745], [4.742, 7.874, 10.958], [2.789, 2.455, 10.643], [1.273, 5.46, 11.586], [0.784, 2.546, 5.407], [5.471, 4.987, 5.458], [0.204, 5.222, 5.226], [9.85, 6.064, 7.546], [5.323, 7.764, 9.41], [6.938, 2.135, 9.466], [1.909, 9.983, 9.577], [6.724, 6.075, 7.519], [6.314, 6.5, 9.023], [10.404, 4.382, 9.665], [3.682, 3.742, 10.256], [0.457, 4.122, 11.186], [9.876, 7.841, 5.58], [8.093, 5.905, 5.417], [4.335, 9.323, 11.574], [2.8, 4.302, 5.346], [1.184, 4.244, 7.419], [7.471, 6.805, 11.515], [6.408, 1.15, 10.62], [1.631, 6.222, 9.074], [2.276, 1.984, 9.188], [7.254, 2.642, 12.664], [4.706, 4.019, 9.04], [5.571, 5.214, 9.644], [3.598, 0.368, 7.631], [8.024, 10.09, 8.375], [1.89, 6.614, 10.637], [5.96, 7.294, 11.877], [4.524, 2.376, 5.942], [1.084, 0.961, 5.71], [5.212, 10.276, 5.625], [9.383, 9.387, 5.821], [8.707, 9.459, 11.306], [9.645, 3.692, 11.998], [3.607, 1.368, 11.483], [1.238, 4.073, 5.808], [2.177, 0.593, 8.42], [4.113, 4.438, 7.599], [3.43, 10.709, 13.974], [6.049, 7.687, 5.611], [3.429, 6.922, 11.001], [2.629, 0.649, 5.229], [8.015, 9.455, 9.844], [6.858, 1.09, 12.154], [6.734, 9.429, 7.612], [9.28, 9.691, 7.427], [1.032, 0.646, 7.298], [7.74, 3.336, 10.219], [1.465, 2.89, 11.434], [1.018, 7.924, 10.893], [10.432, 10.447, 5.128], [4.257, 4.004, 6.041], [8.07, 0.058, 12.313], [7.647, 5.313, 12.148], [1.169, 9.507, 10.945], [10.165, 10.047, 11.016], [0.467, 5.274, 8.439], [4.111, 0.189, 12.48], [8.525, 7.972, 11.948], [1.847, 9.968, 12.339], [6.55, 6.152, 5.924], [4.355, 10.006, 23.614], [6.82, 8.587, 22.272], [1.805, 10.13, 23.727], [3.21, 2.931, 15.807], [6.236, 7.226, 15.993], [9.466, 1.373, 21.682], [3.569, 1.618, 19.785], [9.328, 10.158, 23.77], [8.656, 1.583, 23.417], [3.003, 6.673, 19.664], [-0.865, 8.576, 21.784], [0.889, 6.452, 16.424], [8.423, 4.921, 23.284], [1.012, 7.892, 13.896], [2.236, 10.449, 16.168], [-0.896, 4.858, 21.6], [5.115, 10.343, 20.044], [8.086, 3.174, 19.716], [1.916, 6.787, 23.655], [6.844, 4.735, 22.1], [6.425, 3.254, 18.44], [-0.58, 3.246, 23.564], [7.289, 6.613, 23.745], [5.576, 10.191, 22.044], [3.104, 5.106, 14.334], [0.159, 2.543, 19.808], [5.019, 3.06, 19.918], [1.264, 6.73, 18.386], [4.384, 1.531, 21.808], [3.719, 8.566, 19.657], [3.059, 8.47, 23.166], [0.749, 3.242, 22.038], [6.227, 10.23, 18.301], [1.572, 8.496, 21.751], [0.461, 10.193, 22.121], [2.558, 8.413, 17.891], [3.111, 1.283, 23.418], [8.979, 1.276, 19.502], [2.237, 4.835, 18.179], [8.482, 8.262, 23.322], [-0.771, 6.673, 23.626], [4.366, 8.347, 21.553], [1.65, 5.035, 21.811], [-0.588, 0.665, 17.6], [4.637, 1.974, 24.426], [3.913, 4.776, 19.506], [7.818, 9.978, 19.814], [7.507, 3.193, 24.126], [5.785, 6.562, 22.228], [8.389, 5.295, 19.805], [6.895, 1.103, 22.696], [2.544, 3.338, 20.104], [3.179, 5.17, 23.32], [4.467, 7.949, 16.58], [8.911, 3.522, 14.477], [-0.015, 10.199, 19.979], [4.288, 5.279, 21.562], [2.336, 3.247, 23.489], [2.138, 1.715, 18.052], [7.957, 6.927, 20.869], [0.169, 6.993, 20.059], [4.408, 6.999, 23.602], [1.589, 1.378, 21.897], [0.543, 6.697, 22.057], [7.002, 2.776, 15.032], [2.6, 10.256, 19.71], [4.868, 4.526, 24.106], [8.395, 6.919, 18.353], [1.249, 10.163, 18.162], [4.914, 9.915, 16.603], [9.122, 8.411, 19.711], [5.697, 3.04, 23.186], [-0.276, 4.896, 18.688], [7.326, 1.366, 18.226], [0.955, 3.438, 18.333], [8.012, 7.348, 16.515], [8.824, 5.776, 15.849], [5.492, 4.256, 14.891], [5.606, 0.607, 12.979], [0.526, 5.118, 14.247], [1.78, 9.603, 14.302], [3.842, 1.14, 16.286], [0.122, 10.361, 14.844], [3.117, 8.222, 15.008], [-0.015, 8.537, 17.995], [8.003, 0.952, 15.196], [3.51, 6.187, 16.392], [9.095, 10.284, 16.028], [9.922, 4.49, 15.352], [6.442, 5.136, 19.24], [7.365, 3.553, 16.709], [4.684, 4.292, 17.523], [0.229, 3.435, 16.549], [5.409, 1.641, 15.41], [5.272, 8.209, 18.489], [8.931, 8.47, 15.306], [7.756, 9.312, 17.228], [1.948, 6.495, 14.919], [4.082, 4.451, 15.757], [4.708, 1.435, 18.009]]}, "run_times": ["melt and quench of 2 cells with the learned potential PET-MAD, 64 runs (172 atoms): 2,149 to 5,078 s each on 4 vCPUs (AMD EPYC, Intel Xeon).", "r²SCAN relaxation, 128 runs (172 atoms): 144 to 738 s each on 16 vCPUs (AMD EPYC, Intel Xeon).", "HSE06 single point, 4 runs (172 atoms): 580 to 1,245 s each on 16 vCPUs (AMD EPYC, Intel Xeon)."]}